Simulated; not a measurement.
{"formula": "Sr2Au4Zn3Al", "space_group": "P-4m2", "property": "relaxed structure and formation energy", "method": {"name": "r²SCAN", "program": "our DFT code", "known_error": "On alloys and other crystals with few anions or none in our tests, it missed measured formation enthalpies by 0.05 eV per atom and volumes by 1.5% on average. Its competing phases and elements may have used any of our builds. Put on one zero, their energies agreed within 0.13 meV per atom in nine of ten, but about one magnetic run in fifty ended in another state."}, "notes": ["A learned potential took the relaxation's first steps, and DFT finished it. No distortion of lower symmetry was looked for, except any that an order of spins or orbitals brings, so the crystal may be unstable against one.", "The values with spin–orbit coupling rest on a further run, with no atom moved. All the others leave it out. In our tests on six compounds, our DFT code and VASP differed by 0.01 eV per atom on average in the coupling's effect on the formation energy.", "The hull is built from a list of measured and predicted phases of these elements, in the same method. Most of those were relaxed by a learned potential and then loosely by DFT, which in a few left the potential's cell as it was.", "In our tests the cohesive energies of 22 transition metals missed by 0.4 eV per atom on average, and a compound carries its elements' errors in proportion.", "The states at the Fermi level are averaged over about 0.1 eV.", "A label such as Au1 counts that element's sites, in the structure's order.", "The formation energy is relative to fcc Sr (ferromagnetic in r²SCAN, unlike the real metal; the moments lower that metal by about 8 meV per Sr atom), fcc Au, hcp Zn and fcc Al.", "Our list of phases has no other structure of this formula, so none was compared."], "structure": {"cell": {"a": 4.567, "c": 10.204}, "sites": [["Sr", "2g", 0, 0.5, 0.2432], ["Au", "1a", 0, 0, 0], ["Au", "1b", 0.5, 0.5, 0], ["Au", "2g", 0, 0.5, 0.6239], ["Zn", "1c", 0.5, 0.5, 0.5], ["Zn", "2g", 0, 0.5, 0.8753], ["Al", "1d", 0, 0, 0.5]], "relaxed_in": "r²SCAN", "before_relaxation": {"source": "a calculated one from the Alexandria database", "space_group": "P-4m2", "cell": {"a": 4.638, "c": 10.239}, "sites": [["Sr", "2g", 0, 0.5, 0.2431], ["Au", "1a", 0, 0, 0], ["Au", "1b", 0.5, 0.5, 0], ["Au", "2g", 0, 0.5, 0.6216], ["Zn", "1c", 0.5, 0.5, 0.5], ["Zn", "2g", 0, 0.5, 0.8748], ["Al", "1d", 0, 0, 0.5]]}}, "values": {"formation_energy_eV_per_atom": -0.583, "energy_above_hull_meV_per_atom": 12, "cohesive_energy_eV_per_atom": 3.11, "band_gap_eV": 0.0, "states_at_fermi_level_per_eV_per_atom": 0.4, "unenhanced_sommerfeld_coefficient_mJ_per_K2_per_mol_of_atoms": 0.94, "density_g_per_cm3": 9.26, "volume_Å3_per_atom": 21.28, "magnetic_order": "none", "formation_energy_with_spin_orbit_eV_per_atom": -0.597, "band_gap_with_spin_orbit_eV": 0.0, "states_at_fermi_level_with_spin_orbit_per_eV_per_atom": 0.42, "dimensions_of_bonding": 3, "is_polar": false, "nearest_neighbours_Å": {"Au–Zn": 2.57, "Au–Al": 2.61, "Sr–Au": 3.37}, "neighbours": {"Sr": "8 Au (4 at 3.37 and 4 at 3.50 Å), 6 Zn (4 at 3.45 and 2 at 3.48 Å) and 2 Al at 3.48 Å", "Au1 and Au2": "4 Zn at 2.61 Å, 4 Au at 3.23 Å and 4 Sr at 3.37 Å [distorted cuboctahedron]", "Au3": "3 Zn (1 at 2.57 and 2 at 2.61 Å), 2 Al at 2.61 Å and 4 Sr at 3.50 Å", "Zn1": "4 Au at 2.61 Å, 4 Al at 3.23 Å and 4 Sr at 3.48 Å", "Zn2": "5 Au (1 at 2.57 and 4 at 2.61 Å) and 4 Sr at 3.45 Å", "Al": "4 Au at 2.61 Å, 4 Zn at 3.23 Å and 4 Sr at 3.48 Å"}, "lowest_mixture_of_other_formulas": [{"formula": "SrAu2Zn2", "space_group": "I4/mmm", "share_of_atoms": 0.534, "formation_energy_eV_per_atom": -0.558, "structure_is_from": "OQMD"}, {"formula": "SrAu2Al", "space_group": "Pnma", "share_of_atoms": 0.291, "formation_energy_eV_per_atom": -0.754, "structure_is_by_analogy": true}, {"formula": "Sr4Zn51", "space_group": "R-3", "share_of_atoms": 0.093, "formation_energy_eV_per_atom": -0.219, "structure_is_from": "the Materials Project"}, {"formula": "SrAu3Al2", "space_group": "Pnma", "share_of_atoms": 0.081, "formation_energy_eV_per_atom": -0.698, "structure_is_from": "the Materials Project"}], "energy_above_that_mixture_meV_per_atom": 12}, "notes_on_the_results": {"notes": ["No lower state came from starting with parallel spins."]}, "run_times": {"relaxation_and_ground_state": ["The learned potential PET-MAD, first guess at the structure, which DFT may not use (10 atoms): 17 s on 4 vCPUs (AMD EPYC).", "Our DFT code, r²SCAN single point, 5 runs (10 atoms): from 10 s (144 k-points, light settings) to 25 s (432 k-points) on 4 vCPUs (AMD EPYC), summing to 85 s.", "Our DFT code, r²SCAN relaxation, 2 runs (10 atoms): 11 s (192 k-points, 4 steps) and 21 s (432 k-points, 5 steps) on 16 vCPUs (AMD EPYC).", "Our DFT code, r²SCAN single point with band energies (10 atoms, 216 k-points, bands at 121 k-points): 18 s on 16 vCPUs (AMD EPYC).", "Our DFT code, r²SCAN single point with density of states (10 atoms, 147 k-points, 1,176-point k-mesh for the density of states): 18 s on 16 vCPUs (AMD EPYC).", "Our DFT code, r²SCAN+SOC single point with density of states (10 atoms, 147 k-points, 1,176-point k-mesh for the density of states): 42 s on 16 vCPUs (AMD EPYC).", "Together these used 36 vCPU-minutes."]}}